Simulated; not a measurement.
{"formula": "Rb5Au3O2", "space_group": "Pbam", "property": "electric field gradients and quadrupole couplings", "method": {"name": "r²SCAN+rVV10", "program": "dft", "known_error": "These runs use's own PAW data, which differ from the ground state's."}, "notes": ["The gradients are for atoms at rest. Vzz is the tensor's principal value of largest size. A coupling is the size of eQVzz/h, for the isotope's tabulated quadrupole moment Q (Stone, IAEA, INDC(NDS)-0833, 2021). A site's number counts its element's sites in the structure's order.", "Spin–orbit coupling is left out, which can move the gradients at and beside Au. In our tests it moved some heavy elements' by next to nothing, and Bi's in Bi₂Se₃ by over half.", "The remaining notes are on the crystal's structure and ground state.", "In our tests on compounds of Rh, Ir, Pd, Pt or Au with oxygen or a halogen, the gap in r²SCAN+rVV10 was typically 30 to 50% narrower than HSE06's, which may itself be too wide.", "With spin–orbit coupling a gap in r²SCAN+rVV10 is usually too narrow, so it needn't be nearer the real one than the gap without."], "values": {"sites": {"Rb1": {"Vzz_1e21_V_per_m2": -13.8, "asymmetry": 0.13, "isotope": "87Rb", "quadrupole_coupling_size_MHz": 44.5, "highest_NQR_line_MHz": 22.3}, "Rb2": {"Vzz_1e21_V_per_m2": -14.4, "asymmetry": 0.22, "isotope": "87Rb", "quadrupole_coupling_size_MHz": 46.5, "highest_NQR_line_MHz": 23.4}, "Rb3": {"Vzz_1e21_V_per_m2": -13.6, "asymmetry": 0.04, "isotope": "87Rb", "quadrupole_coupling_size_MHz": 43.9, "highest_NQR_line_MHz": 22.0}, "Au1": {"Vzz_1e21_V_per_m2": -58.8, "asymmetry": 0.06, "Vzz_axis": "towards a neighbouring O", "isotope": "197Au", "quadrupole_coupling_size_MHz": 777, "highest_NQR_line_MHz": 389}, "Au2": {"Vzz_1e21_V_per_m2": -2.15, "asymmetry": 0.21, "Vzz_axis": "at 50° to its shortest bond (to Rb)", "isotope": "197Au", "quadrupole_coupling_size_MHz": 28.5, "highest_NQR_line_MHz": 14.3}, "O": {"Vzz_1e21_V_per_m2": 11.0, "asymmetry": 0.01, "isotope": "17O", "quadrupole_coupling_size_MHz": 6.79, "highest_NQR_line_MHz": 2.04}}}, "structure": {"cell": {"a": 7.267, "b": 14.175, "c": 5.615}, "sites": [["Rb", "2a", 0, 0, 0], ["Rb", "4g", 0.1113, 0.2642, 0], ["Rb", "4h", 0.1728, 0.6037, 0.5], ["Au", "2c", 0, 0.5, 0], ["Au", "4h", 0.1538, 0.8575, 0.5], ["O", "4g", 0.1773, 0.609, 0]], "relaxed_in": "r²SCAN+rVV10", "starting_structure": "a measured one from the Crystallography Open Database"}, "ground_state": {"method": "r²SCAN+rVV10", "program": "dft", "energy_above_hull_meV_per_atom": 12, "magnetic_order": "none"}, "notes_on_the_results": {"notes": ["By Löwdin's projections in the DFT code, Au1's d orbitals hold 9.52 electrons, and dxy + dx²−y² − (dxz + dyz)/2 − dz² is +0.44, with z along the axis of Vzz; Au2's d orbitals hold 9.96 electrons, and dxy + dx²−y² − (dxz + dyz)/2 − dz² is 0.00, with z along the axis of Vzz. These counts move charge from anions to cations, so they compare only between sites with like neighbours, and to about 0.03 electron. A positive imbalance makes Vzz more positive, but uneven p orbitals, which aren't counted, often outweigh it.", "The gradient at Au1 and Au2 is less sure than the known error says. Those of linear gold(I) were 11 to 38% too small, and those of square-planar gold(III) up to 1.9 mm/s off, most of all where the measured one is near zero."]}, "run_times": {"this_property": ["r²SCAN+rVV10 single point with electric field gradients (20 atoms, 64 k-points): 38 s on 4 vCPUs (Intel Xeon).", "r²SCAN+rVV10 single point (20 atoms, 64 k-points): 18 s on 16 vCPUs (AMD EPYC).", "Together these used 7.3 vCPU-minutes."]}}